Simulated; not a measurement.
{"formula": "LaPdPt2", "space_group": "R-3m", "property": "optical response and colour of a metal", "method": {"name": "r²SCAN", "program": "dft", "known_error": "In our tests on 21 metals, its reflectance near 633 nm missed the measured one by 4 percentage points in the median, but by 19 to 28 in copper, TiN and AuAl₂, and in an earlier test by 38 in VN."}, "notes": ["The spectrum is that of independent particles, without local fields or spin–orbit coupling. The free electrons' damping isn't calculated, but taken as 0.1 eV. The transitions between bands are smeared by 0.1 eV, and their lifetimes, which would smooth peaks and dips, are left out.", "A reflectance is a flat surface's at normal incidence, and the colour is that of its mirror reflection in daylight. They and ε are means over polarisations. The film is free-standing and has that mean ε, and the sunlight is AM1.5G. The sphere is far smaller than the wavelength, and a value for a range is a mean over photon energy.", "r²SCAN misplaces the f levels of La, so the transitions from or to them are unreliable.", "The lowest plasmon is taken as the first energy at which ε₁ rises through zero with an ε₂ under 2, or under 5 if that zero is sharp. The strongest peak of energy loss can lie far higher. Over 8 eV ε₁ often grazes zero, so the plasmon can be many eV wide, and another zero could have counted. Its energy hasn't been tested against measurement."], "structure": {"cell": {"a": 5.434, "c": 27.156}, "sites": [["La", "3a", 0, 0, 0], ["La", "6c", 0, 0, 0.1384], ["Pd", "3b", 0, 0, 0.5], ["Pd", "6c", 0, 0, 0.333], ["Pt", "18h", 0.1656, 0.8344, 0.2494]], "relaxed_in": "r²SCAN", "starting_structure": "a calculated one from the Alexandria database"}, "values": {"unscreened_plasma_energy_of_free_electrons_eV": 2.96, "least_unscreened_plasma_energy_over_polarisations_eV": 2.31, "polarisation_of_plasmon_and_onset": "across c", "lowest_plasmon_eV": 10.29, "interband_onset_eV": null, "reflectance_percent": {"450 nm": 54, "550 nm": 58, "633 nm": 60, "650 nm": 60}, "permittivity_at_633_nm": {"ε1": -3.3, "ε2": 26}, "interband_ε2": {"0.5 eV": 71, "0.75 eV": 37, "1 eV": 32, "1.25 eV": 26, "1.5 eV": 32, "2 eV": 24, "3 eV": 16, "5 eV": 8.2}, "plasmonic_quality_−ε1/ε2_at_633_nm": 0.13, "colour_CIELAB": {"L*": 81, "a*": 1, "b*": 4, "C*": 4}, "sunlight_absorbed_by_an_opaque_piece_percent": 42, "daylight_through_a_10_nm_film_percent": 21, "width_of_hyperbolic_range_eV": 0.0, "absorption_of_a_small_sphere_in_water_um2_per_um3": {"400 to 700 nm": 14, "700 to 1350 nm": 4.2}, "mean_interband_ε2_from_800_to_2500_nm": 35}, "ground_state": {"method": "r²SCAN", "program": "dft", "energy_above_hull_meV_per_atom": 3, "magnetic_order": "none"}, "notes_on_the_results": {"notes": ["The free electrons' plasma energy is 2.96 eV (3.2 across c and 2.3 along c). The plasmon is given for light polarised across c, where the crystal conducts best. That polarisation's ε₁ first rises through zero at 1.18 eV, but with an ε₂ of 26 that is too damped to count as a plasmon. The lowest zero that is sharp, or has little loss, is the plasmon at 10.29 eV.", "Up to 8 eV, the mean ε₂ of the transitions between bands has a local peak of 34 at 1.6 eV. For light polarised across c, the ε₂ of the transitions between bands is already over 1 at 0.3 eV, the lowest energy that is looked at, so no onset is given. A clear window, in which it stays under 1 just above the plasmon, is looked for only where the plasmon lies under 5 eV.", "At 633 nm, by axis, ε is 2.8 + 24i across c and −15 + 30i along c. Depending on the polarisation, it reflects 55% across c and 70% along c, a contrast of 15 points.", "The absorption of a small sphere of it in water has no strong, clear peak between 0.5 and 5 eV, but rises to 60 μm² per μm³ by 5 eV. The sphere's plasmon needs ε₁ near −3.5 and a small ε₂.", "From 1.69 eV to 2.66 eV, ε₁ is negative for one polarisation and positive for another, and that is the widest of several such stretches. But to count as hyperbolic it has to be larger in size than ε₂ in both, and no such range is 0.05 eV wide. Within that stretch it comes nearest at 1.78 eV, where ε is 4.4 + 27i across c and −7.8 + 43i along c."]}, "run_times": {"this_property": ["r²SCAN single point with independent-particle optics (12 atoms, 256 k-points, 246 bands, k·p interpolation between the k-points): 3.3 min on 4 vCPUs (AMD EPYC)."]}}